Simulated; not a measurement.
{"formula": "HgCl2", "space_group": "Pnma", "property": "relaxed structure and ground state", "method": {"name": "r²SCAN0", "program": "dft", "in_general": "The crystal is relaxed with density functional theory in a plane-wave PAW code, using r²SCAN0, a hybrid of r²SCAN with a quarter of exact exchange, with spin. DFT starts from a learned potential's guess (PET-MAD or PET-OMat) where that lies near the starting structure, and from the starting structure too where the guess goes far. A few collinear magnetic orders are tried wherever a moment survives, and the relaxation keeps the starting symmetry unless such an order lowers it. All this is at 0 K, for perfectly ordered crystals, without zero-point energy, spin–orbit coupling, a Hubbard U or long-range dispersion forces. Here r²SCAN relaxes each crystal first and searches its magnetic orders. r²SCAN0 then relaxes it again on a coarser k-mesh, and its energy is corrected to the usual mesh by the change that r²SCAN shows between the two. In HSE06, where we tested it, that leaves an error of about 2 meV per atom in an insulator, and up to 20 in a metal. Where both functionals give a crystal no moments and a gap of over 0.15 eV, and r²SCAN shows that the coarser mesh displaces its structure, that is corrected in the same way."}, "structure": {"cell": {"a": 12.942, "b": 5.998, "c": 4.377}, "sites": [["Hg", "4c", 0.1272, 0.25, 0.0587], ["Cl", "4c", 0.2646, 0.25, 0.3883], ["Cl", "4c", 0.4916, 0.25, 0.7768]], "relaxed_in": "r²SCAN0", "starting_structure": "a measured one from the Crystallography Open Database", "before_relaxation": {"space_group": "Pnma", "cell": {"a": 12.735, "b": 5.963, "c": 4.325}, "sites": [["Hg", "4c", 0.126, 0.25, 0.05], ["Cl", "4c", 0.255, 0.25, 0.406], ["Cl", "4c", 0.496, 0.25, 0.806]]}}, "values": {"volume_Å3_per_atom": 28.32, "density_g_per_cm3": 5.31, "formation_energy_eV_per_atom": -0.84, "band_gap_eV": 5.28, "least_direct_gap_eV": 5.28, "magnetic_order": "none"}, "measured": ["Measured at an unlisted temperature: a = 12.735 Å, b = 5.963 Å and c = 4.325 Å (Wyckoff, Crystal Structures, volume 1, 1963; COD 9009212). The relaxed volume is 3.5% larger. In the measured cell, the relaxed fractional coordinates put every atom within 0.15 Å of its measured place."], "notes_on_the_results": {"notes": ["Relaxed HgCl₂: space group Pnma, 12 atoms in the primitive cell, 28.32 Å³ per atom, 5.31 g/cm³", "Neighbours: Hg has 2 Cl at 2.29 Å (179° apart) [4 more Cl at 3.39 to 3.43 Å]. Cl1 has 1 Hg at 2.29 Å. Cl2 has 1 Hg at 2.29 Å.", "The strongest bonds, judged by their lengths, form separate HgCl₂ groups, and the shortest contact between those is Hg–Cl at 3.39 Å.", "DFT ends in this structure both from the starting structure and from a learned potential's guess. Those two relaxations were in r²SCAN, from whose result r²SCAN0 went on.", "Formation energy: −0.840 eV per atom, from bcc Hg (space group Im-3m; r²SCAN0 puts this form 18 meV per atom lower than α-Hg) and Cl₂ molecules.", "Magnetism: no moments.", "r²SCAN had relaxed the crystal to 28.16 Å³ per atom.", "Band gap (r²SCAN0): 5.28 eV, direct, at Γ. On this structure r²SCAN's gap is 3.34 eV, and direct."]}, "run_times": {"this_calculation": ["r²SCAN single point, 4 runs (12 atoms): from 4 s (12 k-points) to 34 s (24 k-points, spin-polarised) on 4 vCPUs, summing to 92 s.", "r²SCAN relaxation, 3 runs (12 atoms, 24 k-points): from 22 s (6 steps) to 2.0 min (13 steps) on 4 vCPUs, summing to 3.0 min.", "r²SCAN relaxation (12 atoms, 120 k-points, 2 steps): 7 s on 16 vCPUs (AMD EPYC).", "r²SCAN0 relaxation (12 atoms, 12 k-points, 7 steps): 3.6 min on 16 vCPUs (AMD EPYC).", "r²SCAN single point with band energies (12 atoms, 30 k-points, bands at 72 k-points): 5 s on 16 vCPUs (AMD EPYC).", "r²SCAN single point with band energies (12 atoms, 30 k-points, bands at 4 k-points): 11 s on 4 vCPUs (Intel Xeon).", "r²SCAN0 single point with band energies (12 atoms, 18 k-points, bands at 2 k-points): 31 s on 16 vCPUs (AMD EPYC).", "Together these used 88 vCPU-minutes."]}}